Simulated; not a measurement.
{"formula": "CsPtGa", "space_group": "Cmme", "property": "relaxed structure and formation energy", "method": {"name": "r²SCAN+rVV10", "program": "our DFT code", "known_error": "On layered crystals in our tests, it missed measured formation enthalpies by 0.08 eV per atom and volumes by 1.9% on average. Its competing phases and elements may have used any of our builds. Put on one zero, their energies agreed within 0.13 meV per atom in nine of ten, but about one magnetic run in fifty ended in another state."}, "notes": ["A learned potential took the relaxation's first steps, and DFT finished it. No distortion of lower symmetry was looked for, except any that an order of spins or orbitals brings, so the crystal may be unstable against one.", "The values with spin–orbit coupling rest on a further run, with no atom moved and the spins started along c. All the others leave it out. In our tests on six compounds, our DFT code and VASP differed by 0.01 eV per atom on average in the coupling's effect on the formation energy.", "The hull is built from a list of measured and predicted phases of these elements, in the same method. Most of those were relaxed by a learned potential and then loosely by DFT, which in a few left the potential's cell as it was.", "In our tests the cohesive energies of 22 transition metals missed by 0.4 eV per atom on average, and a compound carries its elements' errors in proportion.", "The states at the Fermi level are averaged over about 0.1 eV.", "The formation energy is relative to bcc Cs, fcc Pt and α-Ga."], "caution": "Some of these results are doubtful; see the notes after them.", "structure": {"cell": {"a": 5.56, "b": 8.039, "c": 11.257}, "sites": [["Cs", "4g", 0, 0.25, 0.2722], ["Pt", "4a", 0.25, 0, 0], ["Ga", "4g", 0, 0.25, 0.9607]], "relaxed_in": "r²SCAN+rVV10", "before_relaxation": {"source": "a guess, made by putting other elements into another crystal's structure, and relaxing or resizing it with learned potentials", "space_group": "Cmme", "cell": {"a": 5.573, "b": 8.075, "c": 10.746}, "sites": [["Cs", "4g", 0, 0.25, 0.2846], ["Pt", "4a", 0.25, 0, 0], ["Ga", "4g", 0, 0.25, 0.9639]]}}, "values": {"formation_energy_eV_per_atom": -0.435, "energy_above_hull_meV_per_atom": 25, "cohesive_energy_eV_per_atom": 3.75, "band_gap_eV": 0.0, "states_at_fermi_level_per_eV_per_atom": 0.4, "unenhanced_sommerfeld_coefficient_mJ_per_K2_per_mol_of_atoms": 0.95, "density_g_per_cm3": 5.25, "volume_Å3_per_atom": 41.93, "magnetic_order": "ferromagnetic", "kind_of_order_is_decided_in_this_method": false, "net_moment_μB_per_formula_unit": 0.21, "formation_energy_with_spin_orbit_eV_per_atom": -0.412, "band_gap_with_spin_orbit_eV": 0.0, "states_at_fermi_level_with_spin_orbit_per_eV_per_atom": 0.41, "dimensions_of_bonding": 2, "is_polar": false, "nearest_neighbours_Å": {"Pt–Ga": 2.48, "Cs–Ga": 3.51}, "neighbours": {"Cs": "3 Ga (1 at 3.51 and 2 at 3.82 Å) and 4 Pt at 3.92 Å", "Pt": "4 Ga at 2.48 Å, 2 Pt at 2.78 Å and 4 Cs at 3.92 Å", "Ga": "4 Pt at 2.48 Å, 2 Ga at 2.92 Å and 3 Cs (1 at 3.51 and 2 at 3.82 Å)"}, "lowest_mixture_of_other_formulas": [{"formula": "PtGa", "space_group": "Pnma", "share_of_atoms": 0.667, "formation_energy_eV_per_atom": -0.69, "structure_is_from": "Alexandria"}, {"formula": "Cs", "share_of_atoms": 0.333}], "energy_above_that_mixture_meV_per_atom": 25}, "notes_on_the_results": {"notes": ["The strongest bonds, judged by their lengths, form layers, and the shortest contact between those is Cs–Cs at 5.83 Å.", "Another structure of this formula, one from Alexandria in space group P2_1/m, lies 14 meV per atom above the crystal.", "The magnetic order is undecided, since no order with opposed spins was tried. DFT often gives a metal weak moments that the real one lacks, so this one's may not be real."]}, "run_times": {"relaxation_and_ground_state": ["The learned potential PET-MAD, first guess at the structure, which DFT may not use (6 atoms): 14 s on 4 vCPUs (Intel Xeon).", "Our DFT code, r²SCAN+rVV10 single point, 4 runs (6 atoms): from 12 s (180 k-points, light settings) to 29 s (180 k-points, spin-polarised, light settings) on 4 vCPUs (Intel Xeon), summing to 80 s.", "Our DFT code, r²SCAN+rVV10 relaxation, 3 runs (6 atoms): from 22 s (400 k-points, 7 steps) to 61 s (400 k-points, spin-polarised, 6 steps) on 16 vCPUs (Intel Xeon), summing to 1.8 min.", "Our DFT code, r²SCAN+rVV10 single point with band energies (6 atoms, 400 k-points, bands at 148 k-points, spin-polarised): 27 s on 16 vCPUs (Intel Xeon).", "Our DFT code, r²SCAN+rVV10 single point with density of states (6 atoms, 72 k-points, 576-point k-mesh for the density of states, spin-polarised): 23 s on 16 vCPUs (Intel Xeon).", "Our DFT code, r²SCAN+rVV10+SOC single point with density of states (6 atoms, 72 k-points, 576-point k-mesh for the density of states): 71 s on 16 vCPUs (Intel Xeon).", "Together these used 68 vCPU-minutes."]}}